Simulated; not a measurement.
{"formula": "Y4Fe2InGe4", "space_group": "C2/m", "property": "magnetocrystalline anisotropy and orbital moments", "method": {"name": "r²SCAN with spin–orbit coupling, in the projected form, by second variation, summed by tetrahedra", "program": "dft", "known_error": "On 20 ferromagnetic metals in our tests, given their measured structures and orders, it had the measured easy direction for 16 and the anisotropy constant within a factor of two for 10, but another order can reverse its sign. r²SCAN has no unique form for spins that can tilt. On 60 random magnets with small cells, in the DFT code but with smearing, older PAW data and coarser k-meshes, the spin–orbit part in its multicollinear form, which we trust less, differed from the projected form's by a median of 21%, and had the other sign for 6. In the projected form, second variation came within 10% of self-consistent runs for 56 of the 58 of those that had both."}, "notes": ["These values belong to the calculated collinear order, which may well not be the real one, and another order would have others.", "The anisotropy field is 2K/M, the magnetic hardness is √(K/μ₀M²), and the bound on the energy product is for a coercivity as large as that field.", "The anisotropy is for 0 K, and includes the dipolar energy. We haven't tested the orbital moments against measurements.", "An element's sites are numbered as they come in the structure.", "The remaining notes are on the crystal's structure and ground state.", "r²SCAN puts the magnetic metals Cr, Fe and Co too low in energy beside many of their compounds, so one that has been made can seem unstable, most of all where that element is among its competing phases.", "r²SCAN can give a metal moments that are too large, or that the real one lacks, and can choose the wrong order."], "values": {"anisotropy_constant_MJ_per_m3": 0.092, "anisotropy_energy_meV_per_magnetic_atom": 0.064, "easy_axis": "[0.30 0 1]", "hard_axis": "b", "direction_is_clear_of_the_k_point_error": true, "anisotropy_field_T": 0.89, "magnetic_hardness_parameter": 1.31, "bound_on_the_energy_product_kJ_per_m3": 13, "spin_magnetisation_T": 0.26, "orbital_moments_μB": {"spins along [0.30 0 1]": {"Y1": -0.005, "Y2": -0.004, "Fe": 0.072}, "spins along [−0.97 0 1]": {"Y1": -0.006, "Y2": -0.006, "Fe": 0.071}}}, "structure": {"cell": {"a": 15.742, "b": 4.14, "c": 7.169, "beta": 105.93}, "sites": [["Y", "4i", 0.3462, 0, 0.0787], ["Y", "4i", 0.4195, 0, 0.6372], ["Fe", "4i", 0.2265, 0, 0.598], ["In", "2a", 0, 0, 0], ["Ge", "4i", 0.0684, 0, 0.6477], ["Ge", "4i", 0.1943, 0, 0.2355]], "relaxed_in": "r²SCAN", "starting_structure": "a calculated one, made by putting other elements into a structure from the Materials Project or the Crystallography Open Database and relaxing it with the learned potential PET-OMat"}, "ground_state": {"method": "r²SCAN", "program": "dft", "energy_above_hull_meV_per_atom": 11, "magnetic_order": "ferromagnetic"}, "notes_on_the_results": {"notes": ["Spin–orbit coupling is added to the collinear state by second variation. In r²SCAN the spin moments within atomic spheres are Y1 −0.04, Y2 −0.06, Fe 2.81, In −0.03 μB.", "The easiest direction is [0.30 0 1]. Spins along [−0.97 0 1] cost 0.064 meV per magnetic atom more, and along b, the hardest, 0.126. The barrier between the first two is K = 0.092 MJ/m³, to within about 0.008 from the k-points and how they are summed.", "In meV per magnetic atom, the energy along [−0.97 0 1] less that along [0.30 0 1] is made of +0.064 from spin–orbit coupling in second variation with smearing, +0.011 from removing the smearing and −0.010 from the dipolar fields between the atoms (without a sample's shape). Half the change in each element's spin–orbit energy is Y −0.010, Fe +0.017, In +0.032, Ge +0.028. That splits what two elements cause together equally between them, and would add up to the first part if second order were exact.", "Orbital moments are means over a site's atoms, projected on orthogonalised (Löwdin) atomic orbitals, in second variation, and positive where parallel to the atom's spin.", "The dipolar part is summed over the spin density of the run without spin–orbit coupling. It leaves out each atom's field on itself, taking an atom to be all the points that lie nearest to it. With touching spheres as the atoms, it would be −0.009 meV per magnetic atom, in place of −0.010.", "In its projected form, r²SCAN sees the spin density only along the direction that is being tested, so a tilt of the spins away from that direction has no exchange field.", "The finest k-mesh has 1,600 points. The directions' energies are summed on it by tetrahedra, which have no smearing but converge more slowly with the k-mesh. The density, the spin and orbital moments and the elements' shares have a Gaussian smearing of 0.1 eV. The PAW data and the cutoff, of 561 eV, are the defaults of the DFT code."]}, "run_times": {"this_property": ["r²SCAN single point (11 atoms, 200 k-points, spin-polarised): 41 s on 8 vCPUs (Intel Xeon).", "NumPy and SciPy, dipolar sum over the spin density: 7 s on 8 vCPUs (Intel Xeon).", "r²SCAN single point with force-theorem magnetic anisotropy, continued from the converged state (11 atoms, 200 k-points, 1,600-point k-mesh for the non-self-consistent bands, spin-polarised): 5.8 min on 8 vCPUs (Intel Xeon).", "Together these used 53 vCPU-minutes."]}}